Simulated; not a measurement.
{"formula": "Y2ZnS4", "space_group": "Pnma", "property": "refractive index and optical absorption", "method": {"name": "r²SCAN by independent particles, moved to HSE06's gap, without excitons, local fields, phonons or spin–orbit coupling", "program": "dft", "known_error": "In our tests on 54 crystals with direct gaps over 1.2 eV, it missed the refractive index measured below the gap by 3% on average, while Abbe numbers were about a quarter too high, and absorption near the edge was often only half the measured."}, "notes": ["The onsets share the error of HSE06's gap. In our tests on 150 semiconductors to which it gave 1 to 4 eV, HSE06 missed the measured gap by 0.3 eV on average, and was up to about 1 eV too narrow in ionic ones.", "The remaining notes are on the crystal's structure and ground state.", "The gap in r²SCAN is typically 20 to 30% too narrow, by our tests."], "caution": "The crystal's structure or ground state is in some doubt; see the notes after the results.", "structure": {"cell": {"a": 13.518, "b": 7.892, "c": 6.306}, "sites": [["Y", "4a", 0, 0, 0], ["Y", "4c", 0.2336, 0.25, 0.4947], ["Zn", "4c", 0.4081, 0.25, 0.912], ["S", "4c", 0.0687, 0.25, 0.7414], ["S", "4c", 0.4096, 0.25, 0.2738], ["S", "8d", 0.1679, 0.5158, 0.2463]], "relaxed_in": "r²SCAN", "starting_structure": "a calculated one from the Materials Project"}, "values": {"refractive_index_at_long_wavelengths": 2.3, "electronic_permittivity": 5.31, "refractive_index_at_589_nm": 2.42, "refractive_index_at_589_nm_by_polarisation": {"along a": 2.41, "along b": 2.43, "along c": 2.41}, "birefringence_at_long_wavelengths": 0.013, "birefringence_at_589_nm": 0.017, "abbe_number": 16, "onset_of_direct_absorption_at_1_per_μm_eV": 3.8, "onset_above_band_gap_eV": 0.42, "onset_of_direct_absorption_at_10_per_μm_eV": 4.19, "direct_absorption_at_589_nm_per_μm": 0, "efficiency_of_an_ideal_solar_cell_0.5_μm_thick_by_direct_absorption_percent": 0.6}, "ground_state": {"method": "r²SCAN", "program": "dft", "energy_above_hull_meV_per_atom": 17, "magnetic_order": "none"}, "notes_on_the_results": {"notes": ["Every transition is moved up by 0.61 eV, which makes the least direct gap 3.38 eV, as in HSE06. That is also its band gap.", "The transition across r²SCAN's least direct gap, at Γ, is weak: its Kane energy 2|p|²/m is 0.17 eV, as a mean over polarisations (0.51 along a, 0.00 along b and 0.00 along c). The first transition at that point whose mean Kane energy is 1 eV or more lies 0.88 eV higher.", "Direct absorption that is under 1 per μm, but can still matter in a thick piece, begins at the least direct gap of 3.38 eV.", "The polarisations' onsets lie close together: their spread, from where one reaches 1 per μm to where all do, is 0.05 eV.", "Up to 10 eV, the mean ε₂, smoothed, has peaks of 8.2 at 5.1 eV and 7.9 at 7.4 eV.", "The remaining notes are on the crystal's structure and ground state.", "Learned potentials relaxed some other structures of this formula and put them higher, and DFT didn't calculate them, so one may still be lower."]}, "run_times": {"this_property": ["HSE06 single point (28 atoms, 18 k-points): 22 s on 32 vCPUs (AMD EPYC).", "r²SCAN single point with independent-particle optics, 2 runs (28 atoms, 24 k-points): 37 s (1 k-point for the optics, 95 empty bands) and 14 min (163 empty bands) on 4 vCPUs (AMD EPYC).", "Together these used 72 vCPU-minutes."]}}